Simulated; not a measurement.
{"formula": "Ba2LaInTe5", "space_group": "Cmc2_1", "property": "electric field gradients and quadrupole couplings", "method": {"name": "r²SCAN+rVV10", "program": "dft", "known_error": "In our tests on 74 crystals, 83 quadrupole couplings of various elements lay typically 10% from the measured ones, and within 25% four times in five, though small ones can be far off."}, "notes": ["The gradients are for atoms at rest. Vzz is the tensor's principal value of largest size. A coupling is the size of eQVzz/h, for the isotope's tabulated quadrupole moment Q (Stone, IAEA, INDC(NDS)-0833, 2021). A site's number counts its element's sites in the structure's order.", "Spin–orbit coupling is left out, which can move the gradients at and beside In and Te. In our tests it moved some heavy elements' by next to nothing, and Bi's in Bi₂Se₃ by over half.", "The remaining notes are on the crystal's structure and ground state.", "Without spin–orbit coupling, a narrow gap in r²SCAN+rVV10 of a compound of Sb, Te, Hg or Tl can be too wide as well as too narrow.", "With spin–orbit coupling a gap in r²SCAN+rVV10 is usually too narrow, so it needn't be nearer the real one than the gap without."], "caution": "Some of these results are doubtful; see the notes after them.", "structure": {"cell": {"a": 4.631, "b": 20.497, "c": 14.202}, "sites": [["Ba", "4a", 0, 0.1173, 0], ["Ba", "4a", 0, 0.1267, 0.3629], ["La", "4a", 0, 0.2083, 0.664], ["In", "4a", 0, 0.4439, 0.2479], ["Te", "4a", 0, 0.0449, 0.6323], ["Te", "4a", 0, 0.2929, 0.0118], ["Te", "4a", 0, 0.3129, 0.3241], ["Te", "4a", 0, 0.3604, 0.6796], ["Te", "4a", 0, 0.496, 0.9203]], "relaxed_in": "r²SCAN+rVV10", "starting_structure": "a calculated one from the Alexandria database"}, "values": {"sites": {"Ba1": {"Vzz_1e21_V_per_m2": 2.84, "asymmetry": 0.45, "isotope": "137Ba", "quadrupole_coupling_size_MHz": 16.2, "highest_NQR_line_MHz": 8.38}, "Ba2": {"Vzz_1e21_V_per_m2": -4.9, "asymmetry": 0.79, "isotope": "137Ba", "quadrupole_coupling_size_MHz": 28.0, "highest_NQR_line_MHz": 15.4}, "La": {"Vzz_1e21_V_per_m2": 1.66, "asymmetry": 0.31, "isotope": "139La", "quadrupole_coupling_size_MHz": 8.25, "highest_NQR_line_MHz": 1.75}, "In": {"Vzz_1e21_V_per_m2": -7.26, "asymmetry": 0.94, "Vzz_axis": "towards a neighbouring Te", "isotope": "115In", "quadrupole_coupling_size_MHz": 136, "highest_NQR_line_MHz": 20.9}, "Te1": {"Vzz_1e21_V_per_m2": -36.3, "asymmetry": 0.73}, "Te2": {"Vzz_1e21_V_per_m2": -0.6, "asymmetry": 0.27}, "Te3": {"Vzz_1e21_V_per_m2": 25.7, "asymmetry": 0.1}, "Te4": {"Vzz_1e21_V_per_m2": 4.7, "asymmetry": 0.79}, "Te5": {"Vzz_1e21_V_per_m2": 41.3, "asymmetry": 0.04}}}, "ground_state": {"method": "r²SCAN+rVV10", "program": "dft", "energy_above_hull_meV_per_atom": 0, "magnetic_order": "none"}, "notes_on_the_results": {"notes": ["By Löwdin's projections, In's p orbital along the axis of Vzz holds 0.62 electrons, and the two across it 0.58 each on average. These counts move charge from anions to cations, so they compare only between sites with like neighbours, and to about 0.03 electron. In our tests an imbalance of under 0.2 electron followed the gradient poorly.", "Where the asymmetry is near 1, Vzz's sign and axis say little."]}, "run_times": {"this_property": ["r²SCAN+rVV10 single point with electric field gradients (18 atoms, 81 k-points): 33 s on 16 vCPUs (AMD EPYC).", "r²SCAN+rVV10 single point (18 atoms, 81 k-points): 44 s on 16 vCPUs (AMD EPYC).", "Together these used 21 vCPU-minutes."]}}